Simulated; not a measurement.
{"material": "amorphous Ti₀.₇Si₀.₃O₂ on monolayer WS₂", "family": "amorphous insulators on monolayer channels", "design": {"channel": "WS2", "host": "Ti", "guest": "Si", "share": 0.3, "nitrogen": 0}, "what": "one periodic stack of amorphous Ti₀.₇Si₀.₃O₂ and monolayer WS₂, with two interfaces", "formula": "Ti28W12H8O84S24Si12", "method": "A stack is periodic, with one perfect trigonal prismatic sheet of 12 formula units between the two faces of a film of the insulator. The film was melted and quenched alone by the learned potential PET-MAD, with every mass set to 25 u, and four hydrogens on each face, which extra anions balance (two H₂O in an oxide). Restraints kept it within 21 Å, the anions apart, and each hydrogen on an anion near its face. That potential, with D3's dispersion, laid the sheet on the film and set the stack's height. Then r²SCAN+rVV10 relaxed its atoms for up to about eight steps at Γ, and r²SCAN at one other k-point lined up the sheet and the film's middle by the potentials at their atoms. The insulator's edges are medians over 6 cells of the glass alone, which PET-MAD quenched and r²SCAN relaxed. They are from PBE0 with 1/ε∞ of exact exchange, in one snapshot of PET-MAD's zero-point and 300 K vibrations. The sheet is cut from the 2H crystal, as r²SCAN+rVV10 relaxes that. Its edges are the free sheet's in HSE06, each moved as spin–orbit coupling moves r²SCAN's. The code is our DFT code, but for the crystal, the spin–orbit shifts and the glass's ε∞, which are VASP's.", "check_against_measurements": {"summary": "This method failed its check, against 20 barriers for holes by photoemission on MoS₂ and WS₂ of one or more layers. A change of insulator was 1.31 eV off (root mean square), where 0.5 was allowed and predicting no change gives 1.28. The values were 1.0 eV off, and the worst, one each of TiO₂ and ZnO, 2.5 eV. Three changes of channel on silica were 0.95 eV off, against 0.57. Six conduction edges by internal photoemission were from 0.4 eV too low to 1.4 eV too high. These figures are from before hydrogen was tethered to the anions in the melt. The channel's gap, which the barrier for electrons subtracts, is unchecked, as are the density, the permittivity and the bonds.", "properties": {}}, "caveats": ["The barriers rest on the dipoles of the film's faces, which the potential and the assumed amount of hydrogen set, and the standard errors leave that out. The potential feels no long-range field, and nothing keeps a film unpolarised. So a stack's barriers are for the film's middle, between faces whose own can differ by 2 eV. An insulator that is grown on a sheet may meet it quite differently, and its screening of the sheet's gap isn't included.", "A stack has a gap if r²SCAN gives it over 0.3 eV at its one k-point. The others are averaged in, and the mean is unsound if they are the majority.", "By our own rule, a cell is partly crystallised if its cations' strongest Bragg peak is over half a perfect crystal's. Glassy ones have 0.15 to 0.4 of it, and some lie between.", "The hybrid's gaps of these glasses can miss those of real films by about 2 eV either way. Silica's is 9.9 eV against a measured 8.9 (Afanas'ev and Stesmans, 2000).", "The quick quench leaves defects in some films, such as molecules of water, or silicon with under four anions."], "this_stack": {"electron_barrier_ev": 0.418, "hole_barrier_ev": 3.395, "r2scan_gap_at_one_k_point_ev": 1.281}, "mean_of_all_stacks": {"electron_barrier_ev": 0.587, "hole_barrier_ev": 3.224, "percent_with_a_gap": 100.0}, "partly_crystallised": false, "strongest_bragg_peak_of_the_cations": 0.189, "closest_pair_across_without_hydrogen": {"atoms": "S–O", "angstrom": 2.91}, "hydrogens_on_no_anion": 0, "oxygens_with_two_or_more_hydrogens": 1, "silicons_with_under_four_anions": 0, "quench_ps": 14.4, "structure_from_learned_potential": {"lattice_angstrom": [[10.97, 0.0, 0.0], [-5.485, 9.5, 0.0], [0.0, 0.0, 25.67]], "sites_fractional": [["W", 0.1592, 0.6656, 0.0614], ["S", 0.8251, 0.3316, 0.0011], ["S", 0.824, 0.3314, 0.1229], ["W", 0.3258, 0.998, 0.0614], ["S", 0.9915, 0.6642, 0.0008], ["S", 0.9935, 0.6669, 0.1224], ["W", 0.1589, 0.1672, 0.0615], ["S", 0.8247, 0.832, 0.0005], ["S", 0.8255, 0.8319, 0.1225], ["W", 0.3256, 0.4989, 0.0618], ["S", 0.9916, 0.1666, 0.0019], ["S", 0.991, 0.1647, 0.1227], ["W", 0.4919, 0.8318, 0.0611], ["S", 0.1586, 0.4984, 0.0009], ["S", 0.1594, 0.5002, 0.1228], ["W", 0.4919, 0.3314, 0.0619], ["S", 0.1586, 0.9995, 0.0013], ["S", 0.1566, 0.9986, 0.1207], ["W", 0.6587, 0.665, 0.0617], ["S", 0.3263, 0.3326, 0.0009], ["S", 0.3256, 0.332, 0.1227], ["W", 0.8241, 0.9977, 0.0618], ["S", 0.4922, 0.6649, 0.0006], ["S", 0.4924, 0.6664, 0.1225], ["W", 0.658, 0.1648, 0.0617], ["S", 0.3251, 0.8321, 0.0], ["S", 0.3258, 0.8318, 0.1218], ["W", 0.8254, 0.4984, 0.062], ["S", 0.4912, 0.1648, 0.0011], ["S", 0.4911, 0.1642, 0.1227], ["W", 0.9901, 0.8305, 0.0612], ["S", 0.6587, 0.4978, 0.001], ["S", 0.6585, 0.4985, 0.1228], ["W", 0.9918, 0.333, 0.0623], ["S", 0.659, 0.9994, 0.0006], ["S", 0.6577, 0.9983, 0.1225], ["Ti", 0.4681, 0.2766, 0.7341], ["Ti", 0.0424, 0.5738, 0.4045], ["O", 0.6249, 0.6369, 0.6404], ["Si", 0.5701, 0.8547, 0.5385], ["O", 0.8216, 0.1653, 0.7242], ["O", 0.0704, 0.6787, 0.4644], ["O", 0.2431, 0.2437, 0.5992], ["Ti", 0.3041, 0.9013, 0.7114], ["O", 0.762, 0.952, 0.8035], ["Ti", 0.8254, 0.3003, 0.4858], ["O", 0.5903, 0.0079, 0.527], ["Si", 0.2988, 0.5988, 0.522], ["O", 0.485, 0.914, 0.7274], ["Si", 0.8133, 0.0392, 0.411], ["O", 0.5991, 0.0745, 0.8072], ["Ti", 0.3405, 0.3408, 0.5162], ["O", 0.7045, 0.8701, 0.4158], ["O", 0.3503, 0.521, 0.6741], ["O", 0.9061, 0.2265, 0.8216], ["O", 0.096, 0.8568, 0.8937], ["O", 0.1136, 0.0625, 0.2847], ["O", 0.495, 0.888, 0.3822], ["O", 0.3688, 0.3665, 0.7518], ["Ti", 0.8527, 0.8182, 0.5532], ["Si", 0.5701, 0.7939, 0.3757], ["O", 0.6049, 0.2205, 0.8893], ["O", 0.1957, 0.3401, 0.3619], ["O", 0.1217, 0.7921, 0.6824], ["O", 0.4773, 0.2263, 0.8], ["O", 0.986, 0.7605, 0.2592], ["O", 0.437, 0.8548, 0.254], ["Ti", 0.6706, 0.0072, 0.7597], ["O", 0.2317, 0.5119, 0.4692], ["O", 0.0105, 0.7302, 0.8089], ["O", 0.193, 0.0007, 0.6133], ["Ti", 0.0814, 0.0139, 0.7506], ["O", 0.8991, 0.4728, 0.5276], ["O", 0.4675, 0.6298, 0.3868], ["Ti", 0.2035, 0.8468, 0.5985], ["Ti", 0.2283, 0.2091, 0.333], ["O", 0.8442, 0.971, 0.2397], ["O", 0.2646, 0.944, 0.2127], ["O", 0.1187, 0.1086, 0.6905], ["O", 0.5143, 0.4225, 0.5598], ["Ti", 0.9948, 0.6954, 0.7396], ["Ti", 0.0737, 0.095, 0.6205], ["O", 0.4017, 0.3899, 0.4491], ["Si", 0.3005, 0.4585, 0.7324], ["O", 0.8954, 0.2043, 0.5208], ["Ti", 0.4534, 0.497, 0.622], ["O", 0.2816, 0.7364, 0.8516], ["O", 0.0964, 0.4934, 0.8146], ["O", 0.1541, 0.2605, 0.5039], ["O", 0.5227, 0.7969, 0.5981], ["O", 0.1271, 0.3654, 0.7334], ["O", 0.8874, 0.0351, 0.8933], ["Ti", 0.698, 0.4556, 0.5478], ["O", 0.4377, 0.0594, 0.4465], ["O", 0.7757, 0.6415, 0.527], ["O", 0.4402, 0.7411, 0.5036], ["O", 0.2552, 0.1323, 0.3913], ["O", 0.0293, 0.7402, 0.5634], ["O", 0.9278, 0.8521, 0.7344], ["O", 0.7164, 0.4384, 0.2828], ["O", 0.6714, 0.0716, 0.6403], ["O", 0.8763, 0.3423, 0.6492], ["Ti", 0.5558, 0.0757, 0.3929], ["Ti", 0.5462, 0.895, 0.657], ["O", 0.3568, 0.0072, 0.8594], ["O", 0.994, 0.0169, 0.5434], ["O", 0.4622, 0.3542, 0.6607], ["Si", 0.9017, 0.0784, 0.8324], ["O", 0.1794, 0.6268, 0.5501], ["Ti", 0.4104, 0.2235, 0.4301], ["Ti", 0.5532, 0.2785, 0.3028], ["Ti", 0.3693, 0.1797, 0.6269], ["O", 0.9422, 0.4981, 0.736], ["Ti", 0.288, 0.4987, 0.4022], ["Si", 0.0408, 0.6279, 0.5241], ["O", 0.196, 0.5845, 0.3756], ["O", 0.5602, 0.2667, 0.3858], ["O", 0.217, 0.9645, 0.769], ["O", 0.6504, 0.3294, 0.7181], ["Ti", 0.8321, 0.9303, 0.3086], ["Ti", 0.205, 0.8481, 0.8307], ["O", 0.9495, 0.5993, 0.352], ["O", 0.0413, 0.0871, 0.8066], ["O", 0.3446, 0.5084, 0.5596], ["O", 0.6418, 0.8127, 0.3179], ["Ti", 0.9018, 0.5758, 0.284], ["O", 0.2212, 0.9094, 0.316], ["Ti", 0.4696, 0.0809, 0.5227], ["O", 0.4744, 0.172, 0.2464], ["O", 0.4918, 0.1615, 0.5895], ["O", 0.5362, 0.0936, 0.3223], ["Si", 0.8324, 0.1826, 0.6591], ["O", 0.717, 0.8529, 0.5326], ["O", 0.8211, 0.6216, 0.7002], ["Ti", 0.7735, 0.7664, 0.6796], ["O", 0.9444, 0.0724, 0.4476], ["Ti", 0.9835, 0.3604, 0.7686], ["O", 0.7413, 0.4637, 0.6133], ["O", 0.3138, 0.9167, 0.5429], ["O", 0.38, 0.1052, 0.695], ["O", 0.3472, 0.5899, 0.774], ["O", 0.2176, 0.7388, 0.7613], ["O", 0.4048, 0.3126, 0.3116], ["O", 0.6533, 0.2869, 0.5043], ["O", 0.6785, 0.8658, 0.6994], ["Si", 0.073, 0.8968, 0.2983], ["Ti", 0.7951, 0.4402, 0.6787], ["Si", 0.995, 0.1388, 0.5048], ["O", 0.9388, 0.8627, 0.3377], ["O", 0.8863, 0.8604, 0.6242], ["O", 0.9266, 0.3982, 0.4306], ["Si", 0.5091, 0.1311, 0.8398], ["O", 0.8621, 0.0776, 0.3508], ["Ti", 0.3792, 0.9779, 0.27], ["O", 0.3566, 0.8703, 0.6446], ["O", 0.3634, 0.1864, 0.5049], ["O", 0.9953, 0.5002, 0.2515], ["O", 0.9411, 0.1455, 0.6314], ["Si", 0.2429, 0.6343, 0.8015], ["O", 0.732, 0.1273, 0.4273], ["H", 0.0964, 0.5533, 0.2493], ["H", 0.2733, 0.0317, 0.2016], ["H", 0.5096, 0.8441, 0.2713], ["H", 0.936, 0.0242, 0.2241], ["H", 0.1301, 0.9232, 0.9228], ["H", 0.9416, 0.1071, 0.9186], ["H", 0.9953, 0.8134, 0.8902], ["H", 0.7024, 0.2467, 0.8869]]}, "structure_after_r2scan": {"lattice_angstrom": [[10.97, 0.0, 0.0], [-5.485, 9.5, 0.0], [0.0, 0.0, 25.67]], "sites_fractional": [["W", 0.1333, 0.6655, 0.0619], ["S", 0.7996, 0.332, 0.0013], ["S", 0.7987, 0.3319, 0.1237], ["W", 0.2999, 0.9979, 0.0621], ["S", 0.9656, 0.6645, 0.0009], ["S", 0.9666, 0.6654, 0.1233], ["W", 0.1336, 0.1669, 0.062], ["S", 0.7988, 0.8314, 0.0008], ["S", 0.7989, 0.8308, 0.1232], ["W", 0.2997, 0.4989, 0.062], ["S", 0.966, 0.1671, 0.0022], ["S", 0.9663, 0.1655, 0.1234], ["W", 0.4663, 0.8318, 0.0616], ["S", 0.1327, 0.4985, 0.001], ["S", 0.1337, 0.4998, 0.1235], ["W", 0.466, 0.3315, 0.0621], ["S", 0.133, 0.9993, 0.0015], ["S", 0.1317, 0.9989, 0.1223], ["W", 0.6327, 0.6648, 0.062], ["S", 0.3002, 0.3327, 0.0008], ["S", 0.2999, 0.3323, 0.1234], ["W", 0.799, 0.9978, 0.0623], ["S", 0.4662, 0.6649, 0.0007], ["S", 0.4664, 0.6658, 0.1231], ["W", 0.6326, 0.165, 0.0622], ["S", 0.2996, 0.8318, 0.0004], ["S", 0.3004, 0.8311, 0.1228], ["W", 0.7993, 0.4984, 0.0623], ["S", 0.4658, 0.1647, 0.001], ["S", 0.4657, 0.1647, 0.1231], ["W", 0.9649, 0.8309, 0.062], ["S", 0.6327, 0.4979, 0.0009], ["S", 0.6325, 0.4983, 0.1234], ["W", 0.9662, 0.3333, 0.0627], ["S", 0.6335, 0.9991, 0.0007], ["S", 0.6322, 0.9979, 0.1234], ["Ti", 0.4754, 0.2782, 0.7328], ["Ti", 0.0445, 0.574, 0.4051], ["O", 0.6394, 0.6403, 0.6376], ["Si", 0.5737, 0.8529, 0.5387], ["O", 0.8327, 0.1656, 0.723], ["O", 0.0748, 0.6762, 0.466], ["O", 0.2491, 0.2397, 0.5969], ["Ti", 0.3164, 0.9039, 0.7126], ["O", 0.7747, 0.9549, 0.8028], ["Ti", 0.8282, 0.2946, 0.4848], ["O", 0.5966, 0.0069, 0.5273], ["Si", 0.3044, 0.5943, 0.5212], ["O", 0.4971, 0.9198, 0.7283], ["Si", 0.8161, 0.0339, 0.4101], ["O", 0.6171, 0.0867, 0.8077], ["Ti", 0.3474, 0.3378, 0.5158], ["O", 0.7094, 0.8641, 0.4138], ["O", 0.3657, 0.5281, 0.6739], ["O", 0.9157, 0.228, 0.8203], ["O", 0.1031, 0.8737, 0.8903], ["O", 0.1248, 0.0649, 0.2857], ["O", 0.4991, 0.8832, 0.3829], ["O", 0.3765, 0.3684, 0.7508], ["Ti", 0.8547, 0.8155, 0.5532], ["Si", 0.5733, 0.789, 0.3742], ["O", 0.6076, 0.2296, 0.8891], ["O", 0.1973, 0.3368, 0.3626], ["O", 0.1319, 0.7913, 0.6824], ["O", 0.4835, 0.2274, 0.7986], ["O", 0.9928, 0.7574, 0.2606], ["O", 0.4304, 0.8486, 0.2538], ["Ti", 0.6832, 0.0131, 0.7607], ["O", 0.2378, 0.5086, 0.4683], ["O", 0.0192, 0.7293, 0.8085], ["O", 0.1985, 0.9979, 0.6134], ["Ti", 0.0932, 0.0173, 0.7486], ["O", 0.9028, 0.4674, 0.5278], ["O", 0.4707, 0.6246, 0.3855], ["Ti", 0.208, 0.8426, 0.6008], ["Ti", 0.2363, 0.2086, 0.3341], ["O", 0.8575, 0.9739, 0.2392], ["O", 0.2588, 0.9553, 0.2165], ["O", 0.1313, 0.1121, 0.6885], ["O", 0.5218, 0.4204, 0.5595], ["Ti", 0.0044, 0.697, 0.7395], ["Ti", 0.0796, 0.0924, 0.6189], ["O", 0.4153, 0.3886, 0.4502], ["Si", 0.3106, 0.4628, 0.7316], ["O", 0.9031, 0.2022, 0.5195], ["Ti", 0.4656, 0.5005, 0.6211], ["O", 0.2865, 0.7346, 0.8526], ["O", 0.1044, 0.4941, 0.8139], ["O", 0.1611, 0.2559, 0.501], ["O", 0.5285, 0.7949, 0.5984], ["O", 0.1373, 0.3706, 0.7316], ["O", 0.9104, 0.0381, 0.8916], ["Ti", 0.7051, 0.4529, 0.5469], ["O", 0.4416, 0.054, 0.4473], ["O", 0.7853, 0.6412, 0.5269], ["O", 0.4445, 0.7388, 0.5037], ["O", 0.261, 0.1304, 0.3927], ["O", 0.0359, 0.7314, 0.5664], ["O", 0.9381, 0.8551, 0.7332], ["O", 0.7253, 0.4355, 0.2839], ["O", 0.6798, 0.0704, 0.6395], ["O", 0.8849, 0.3433, 0.6487], ["Ti", 0.5585, 0.0703, 0.393], ["Ti", 0.5558, 0.8941, 0.6575], ["O", 0.3695, 0.0066, 0.8565], ["O", 0.9987, 0.0144, 0.5425], ["O", 0.4683, 0.3547, 0.6594], ["Si", 0.9153, 0.0821, 0.8315], ["O", 0.1841, 0.618, 0.5502], ["Ti", 0.4183, 0.2216, 0.4304], ["Ti", 0.5603, 0.2765, 0.3033], ["Ti", 0.3755, 0.1783, 0.6259], ["O", 0.9514, 0.5003, 0.7351], ["Ti", 0.288, 0.4992, 0.3999], ["Si", 0.0461, 0.6215, 0.5254], ["O", 0.1978, 0.586, 0.3743], ["O", 0.5692, 0.2633, 0.3876], ["O", 0.2234, 0.9622, 0.7681], ["O", 0.6583, 0.3279, 0.7168], ["Ti", 0.8332, 0.9288, 0.3074], ["Ti", 0.2138, 0.8487, 0.8314], ["O", 0.9498, 0.6043, 0.3553], ["O", 0.0537, 0.0926, 0.8038], ["O", 0.3524, 0.5055, 0.5589], ["O", 0.6418, 0.8105, 0.3159], ["Ti", 0.9103, 0.575, 0.286], ["O", 0.2249, 0.9069, 0.3185], ["Ti", 0.4704, 0.0741, 0.5225], ["O", 0.4829, 0.1722, 0.2471], ["O", 0.4983, 0.1597, 0.5897], ["O", 0.5353, 0.0879, 0.3229], ["Si", 0.8409, 0.1832, 0.6581], ["O", 0.7199, 0.8495, 0.5321], ["O", 0.8296, 0.6229, 0.6998], ["Ti", 0.785, 0.7687, 0.6793], ["O", 0.9474, 0.0657, 0.4465], ["Ti", 0.9928, 0.3629, 0.7675], ["O", 0.7466, 0.4618, 0.613], ["O", 0.3187, 0.9103, 0.5443], ["O", 0.3871, 0.1057, 0.6948], ["O", 0.3569, 0.5917, 0.7743], ["O", 0.2295, 0.7413, 0.762], ["O", 0.4138, 0.3138, 0.314], ["O", 0.6576, 0.2847, 0.5041], ["O", 0.6867, 0.8648, 0.699], ["Si", 0.0792, 0.8971, 0.2985], ["Ti", 0.8035, 0.4414, 0.6781], ["Si", 0.0014, 0.1357, 0.5029], ["O", 0.9422, 0.8647, 0.3365], ["O", 0.8982, 0.8643, 0.6241], ["O", 0.9312, 0.3959, 0.4304], ["Si", 0.5203, 0.1373, 0.8391], ["O", 0.8636, 0.0761, 0.3501], ["Ti", 0.3789, 0.9762, 0.2707], ["O", 0.3661, 0.8708, 0.6459], ["O", 0.3684, 0.1812, 0.5055], ["O", 0.0115, 0.501, 0.2596], ["O", 0.9496, 0.1464, 0.6301], ["Si", 0.2519, 0.6349, 0.802], ["O", 0.7355, 0.1216, 0.4279], ["H", 0.1123, 0.5572, 0.2555], ["H", 0.2816, 0.0458, 0.2024], ["H", 0.5075, 0.8397, 0.2682], ["H", 0.9522, 0.0301, 0.2259], ["H", 0.133, 0.9389, 0.9198], ["H", 0.9355, 0.1058, 0.9195], ["H", 0.0018, 0.8268, 0.887], ["H", 0.7063, 0.2607, 0.8908]]}, "definitions": "The barrier for holes is the channel's valence edge less the insulator's, and that for electrons is the insulator's conduction edge less the channel's. By our own rule, the glass's valence edge passes over one filled level for every 20 anions, which in oxides usually puts it 0.2 to 0.7 eV under the highest, and with nitrogen can put it further. Its conduction edge passes over up to as many empty levels that are spread over fewer than ten atoms.", "run_times": ["r²SCAN and HSE06 on the channel in our DFT code, 2 runs (3 to 12 atoms): 22 to 28 s each on 16 vCPUs (AMD EPYC, Intel Xeon).", "melt, quench and vibrations of the glass with PET-MAD, 6 runs (108 atoms): 1,566 to 6,342 s each on 4 vCPUs (AMD EPYC, Intel Xeon).", "r²SCAN relaxation of the glass in our DFT code, 6 runs (108 atoms): 240 to 844 s each on 16 vCPUs (AMD EPYC, Intel Xeon).", "levels of the glass in our DFT code, once with HSE06 and twice with dielectric-dependent PBE0, 6 runs (108 atoms): 323 to 597 s each on 16 vCPUs (AMD EPYC, Intel Xeon).", "melt and quench of the film with PET-MAD, 16 runs (132 atoms): 2,001 to 2,601 s each on 4 vCPUs (AMD EPYC).", "relaxation of the sheet on the film with PET-MAD and D3, 16 runs (168 atoms): 428 to 1,498 s each on 4 vCPUs (AMD EPYC).", "r²SCAN+rVV10 relaxation of the stack in our DFT code, 16 runs (168 atoms): 64 to 154 s each on 16 vCPUs (AMD EPYC, Intel Xeon)."]}